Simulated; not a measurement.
{"formula": "ZnGeP2", "space_group": "I-42d", "property": "relaxed structure and ground state", "method": {"name": "r²SCAN0", "program": "dft", "in_general": "The crystal is relaxed with density functional theory in a plane-wave PAW code, using r²SCAN0, a hybrid of r²SCAN with a quarter of exact exchange, with spin. DFT starts from a learned potential's guess (PET-MAD or PET-OMat) where that lies near the starting structure, and from the starting structure too where the guess goes far. A few collinear magnetic orders are tried wherever a moment survives, and the relaxation keeps the starting symmetry unless such an order lowers it. All this is at 0 K, for perfectly ordered crystals, without zero-point energy, spin–orbit coupling, a Hubbard U or long-range dispersion forces. Here r²SCAN relaxes each crystal first and searches its magnetic orders. r²SCAN0 then relaxes it again on a coarser k-mesh, and its energy is corrected to the usual mesh by the change that r²SCAN shows between the two. In HSE06, where we tested it, that leaves an error of about 2 meV per atom in an insulator, and up to 20 in a metal. Where both functionals give a crystal no moments and a gap of over 0.15 eV, and r²SCAN shows that the coarser mesh displaces its structure, that is corrected in the same way."}, "structure": {"cell": {"a": 5.444, "c": 10.674}, "sites": [["Zn", "4a", 0, 0, 0], ["Ge", "4b", 0, 0, 0.5], ["P", "8d", 0.2576, 0.25, 0.125]], "relaxed_in": "r²SCAN0", "starting_structure": "a measured one from the Crystallography Open Database", "before_relaxation": {"space_group": "I-42d", "cell": {"a": 5.46, "c": 10.76}, "sites": [["Zn", "4a", 0, 0, 0], ["Ge", "4b", 0, 0, 0.5], ["P", "8d", 0.264, 0.25, 0.125]]}}, "values": {"volume_Å3_per_atom": 19.77, "density_g_per_cm3": 4.2, "formation_energy_eV_per_atom": -0.318, "band_gap_eV": 2.69, "least_direct_gap_eV": 2.81, "magnetic_order": "none"}, "measured": ["Measured at an unlisted temperature: a = 5.460 Å and c = 10.760 Å (Pfister, Acta Crystallographica 11, 221, 1958; COD 2310649). The relaxed volume is 1.4% smaller. In the measured cell, the relaxed fractional coordinates put every atom within 0.04 Å of its measured place."], "notes_on_the_results": {"notes": ["Relaxed ZnGeP₂: space group I-42d, 8 atoms in the primitive cell, 19.77 Å³ per atom, 4.20 g/cm³", "Neighbours: Zn has 4 P at 2.37 Å [ZnP₄ tetrahedron]. Ge has 4 P at 2.32 Å [GeP₄ tetrahedron]. P has 2 Ge at 2.32 Å and 2 Zn at 2.37 Å. The shortest Zn–Zn distance is 3.81 Å, Zn–Ge 3.81 Å and Ge–Ge 3.81 Å.", "Formation energy: −0.318 eV per atom, from hcp Zn (space group P6_3/mmc), Ge (space group Fd-3m) and black P (space group Cmce; measured enthalpies start from red P or else from white P, which lies higher).", "Magnetism: no moments.", "r²SCAN had relaxed the crystal to 19.89 Å³ per atom.", "Band gap (r²SCAN0): 2.69 eV, indirect, from Γ to a point near k = (0.14, 0, 1). The least direct gap is 2.81 eV, at Γ. On this structure r²SCAN's gap is 1.46 eV, and its least direct gap is 1.61 eV. Here k is in the reciprocal axes of the conventional cell."]}, "run_times": {"this_calculation": ["r²SCAN single point, 4 runs (8 atoms): from 7 s (245 k-points) to 27 s (256 k-points) on 4 vCPUs (Intel Xeon), summing to 60 s.", "r²SCAN relaxation (8 atoms, 75 k-points, 4 steps): 15 s on 4 vCPUs (Intel Xeon).", "r²SCAN0 relaxation (8 atoms, 32 k-points, 4 steps): 2.3 min on 16 vCPUs (Intel Xeon).", "r²SCAN single point with band energies, 2 runs (8 atoms, 75 k-points): 14 s (bands at 62 k-points) and 27 s (bands at 29 k-points) on 4 vCPUs (Intel Xeon).", "r²SCAN0 single point with band energies (8 atoms, 5×5×5 k-mesh, bands at 4 k-points): 2.3 min on 16 vCPUs (Intel Xeon).", "Together these used 81 vCPU-minutes."]}}